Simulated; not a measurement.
{"formula": "Ag3TiS4", "space_group": "P-43m", "property": "lattice thermal conductivity", "of": {"temperature_K": 300}, "method": {"name": "harmonic phonons by finite displacements in r²SCAN+rVV10", "program": "Our DFT code for the forces and phonopy 4.13 for the interpolation, with our own scripts for the force constants and sums", "known_error": "In our tests of r²SCAN, 11 of 136 crystals with a measured structure had an imaginary mode, and in 7 crystals whose lowest mode was at 20i to 73i cm⁻¹, VASP's lay within 9 cm⁻¹ of it."}, "notes": ["The electrons are smeared by 0.15 eV, which weakens any anomaly that comes from the Fermi surface.", "In a metal an imaginary mode can depend on the functional: in our test on a compound without moments, one of about 70i cm⁻¹ in r²SCAN was a real 75 in PBEsol.", "The k-points can move a metal's low modes far: in our tests a denser mesh raised one by half in one metal, and made a large imaginary one real in another."], "values": {"conductivity_W_per_m_K": null}, "structure": {"cell": {"a": 5.97}, "sites": [["Ag", "3c", 0, 0.5, 0.5], ["Ti", "1b", 0.5, 0.5, 0.5], ["S", "4e", 0.2781, 0.2781, 0.2781]], "relaxed_in": "r²SCAN+rVV10", "starting_structure": "a calculated one from the Alexandria database"}, "ground_state": {"method": "r²SCAN+rVV10", "program": "our DFT code", "energy_above_hull_meV_per_atom": 116, "magnetic_order": "none"}, "notes_on_the_results": {"notes": ["No conductivity was calculated, since the Boltzmann equation needs every phonon to be real.", "There are imaginary modes at 3 of the 4 wavevectors that were calculated. The lowest calculated mode is 10i cm⁻¹ at M. It has 86% of its kinetic energy on Ag and 14% on S. Ag moves furthest. So the crystal, as calculated, would probably distort at 0 K, unless zero-point motion prevents it. Heat can make such a structure stable, which harmonic phonons can't show."]}, "run_times": {"this_property": ["Our DFT code, r²SCAN+rVV10 single point, 2 runs (8 atoms): 22 s (432 k-points) and 39 s (1,024 k-points) on 4 vCPUs (AMD EPYC).", "Our DFT code, r²SCAN+rVV10 single point, 26 runs: from 23 s (8 atoms, 432 k-points) to 90 s (16 atoms, 512 k-points) on 16 vCPUs, summing to 24 min.", "phonopy, phonon spectrum and thermal properties from given force constants (8 atoms): 2 s on 4 vCPUs (Intel Xeon).", "phonopy, phonon density of states from given force constants (8 atoms): 2 s on 4 vCPUs (Intel Xeon).", "Together these used 6.5 vCPU-hours."]}}